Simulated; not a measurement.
{"formula": "LuNiC2", "space_group": "Amm2", "property": "relaxed structure and ground state", "method": {"name": "HSEsol", "program": "dft", "in_general": "The crystal is relaxed with density functional theory in a plane-wave PAW code, using HSEsol, a hybrid of PBEsol with a quarter of exact exchange at short range, with spin. DFT starts from a learned potential's guess (PET-MAD or PET-OMat) where that lies near the starting structure, and from the starting structure too where the guess goes far. A few collinear magnetic orders are tried wherever a moment survives, and the relaxation keeps the starting symmetry unless such an order lowers it. All this is at 0 K, for perfectly ordered crystals, without zero-point energy, spin–orbit coupling, a Hubbard U or long-range dispersion forces. Here r²SCAN relaxes each crystal first and searches its magnetic orders. HSEsol then relaxes it again on a coarser k-mesh, and its energy is corrected to the usual mesh by the change that r²SCAN shows between the two. In HSE06, where we tested it, that leaves an error of about 2 meV per atom in an insulator, and up to 20 in a metal. Where both functionals give a crystal no moments and a gap of over 0.15 eV, and r²SCAN shows that the coarser mesh displaces its structure, that is corrected in the same way.", "caveats": ["Elemental Ni's magnetic order and energy are in doubt, since its d orbitals have several states. In our tests in HSE06, a ferromagnet of lower symmetry lay 0.05 eV per atom below the cubic one that was compared.", "HSEsol keeps HSE06's screening length, which HSE06's authors chose partly by its agreement with 13 solids' measured band gaps."]}, "notes": ["HSEsol began from r²SCAN's result, and ran on a coarser k-mesh. Its energy is corrected to the usual mesh by the change that r²SCAN shows between the two, which in a metal leaves it uncertain by 5 to 20 meV per atom.", "Elemental Ni's magnetic order and energy are in doubt, since its d orbitals have several states. In our tests in HSE06, a ferromagnet of lower symmetry lay 0.05 eV per atom below the cubic one that was compared."], "values": {"volume_Å3_per_atom": 11.18, "density_g_per_cm3": 9.57, "formation_energy_eV_per_atom": -0.416, "band_gap_eV": 0.0, "magnetic_order": "none"}, "structure": {"cell": {"a": 3.43, "b": 4.421, "c": 5.896}, "sites": [["Lu", "2a", 0, 0, 0], ["Ni", "2b", 0.5, 0, 0.3937], ["C", "4e", 0.5, 0.1542, 0.7]], "relaxed_in": "HSEsol", "starting_structure": "a calculated one from the Materials Project", "before_relaxation": {"space_group": "Amm2", "cell": {"a": 3.448, "b": 4.457, "c": 5.914}, "sites": [["Lu", "2a", 0, 0, 0], ["Ni", "2b", 0.5, 0, 0.3907], ["C", "4e", 0.5, 0.1541, 0.7007]]}}, "notes_on_the_results": {"notes": ["Relaxed LuNiC₂: space group Amm2, 4 atoms in the primitive cell, 11.18 Å³ per atom, 9.57 g/cm³", "Neighbours: Lu has 8 C (4 at 2.56 and 4 at 2.58 Å) and 6 Ni (4 at 2.87 and 2 at 2.89 Å). Ni has 4 C (2 at 1.91 and 2 at 1.93 Å) and 6 Lu (4 at 2.87 and 2 at 2.89 Å). C has 1 C at 1.36 Å, 2 Ni at 1.91 and 1.93 Å and 4 Lu (2 at 2.56 and 2 at 2.58 Å). The shortest Lu–Lu distance is 3.43 Å and Ni–Ni 3.43 Å.", "Formation energy: −0.416 eV per atom, from hcp Lu (space group P6_3/mmc, ferromagnetic in the lowest state that our search found in HSEsol, unlike the real metal), ferromagnetic fcc Ni (space group Fm-3m) and graphite (space group P6_3/mmc).", "Magnetism: no moments. No lower state with moments came from a search in r²SCAN, or from a start with high spins in HSEsol.", "r²SCAN had relaxed the crystal to 11.42 Å³ per atom.", "Band gap (HSEsol): none, so it is a metal."]}, "run_times": {"this_calculation": ["r²SCAN single point, 6 runs (4 atoms): from 7 s (192 k-points, spin-polarised) to 48 s (4,500 k-points) on 4 vCPUs, summing to 1.7 min.", "r²SCAN relaxation (4 atoms, 900 k-points, 6 steps): 19 s on 4 vCPUs (AMD EPYC).", "r²SCAN relaxation (4 atoms, 4,500 k-points, 5 steps): 17 s on 16 vCPUs (AMD EPYC).", "HSEsol single point, 3 runs (4 atoms, 9×9×9 k-mesh): from 91 s to 2.5 min (spin-polarised) on 16 vCPUs, summing to 6.4 min.", "HSEsol relaxation (4 atoms, 9×9×9 k-mesh, 7 steps): 11 min on 16 vCPUs (Intel Xeon).", "Together these used 4.8 vCPU-hours."]}}